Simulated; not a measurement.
{"formula": "Lu4Hf3O12", "space_group": "P-1", "property": "point defect", "of": {"defect": "interstitial O"}, "method": {"name": "r²SCAN supercell at one k-point, searched from several starting structures in PBEsol, corrected for its size, and set against HSE06's band edges", "program": "VASP 6.6.1, with our DFT code for the band edges and the permittivity, and pydefect 0.10.1 for the correction"}, "notes": ["Charges from +2 to −2 were calculated, in a supercell of 76 atoms whose images lie 9.5 Å apart. There, at one mean-value k-point, away from Γ, VASP relaxed 16 defect structures with PBEsol, and then, with r²SCAN, the best at each charge that the defect held. A relaxation stops, often at its first step in the second functional, once it is predicted to gain under 4 meV more in the first or 8 meV in the second, and that gain is counted. One that runs out of steps may have up to 50 meV left. The size correction (after Kumagai and Oba) uses a static permittivity of 16.2 to 19.9 by axis.", "The band edges are HSE06's, by our DFT code, 6.2 eV apart. Aligned by the mean electrostatic potential, HSE06's valence-band top lies 0.82 eV below r²SCAN's, and its conduction-band bottom 0.32 eV above r²SCAN's, whose gap is 5.06 eV with the supercell's settings. These values leave out spin–orbit coupling, which narrows the ground state's gap by 0.15 eV. Unless it is said below, a deep level stays put while those edges move, so its depth changes by that edge's shift.", "Each charge's spin was chosen at a k-point that splits degenerate levels, and in PBEsol unless another came close there, so a higher one may be the true one. Only its likeliest places were calculated, so a lower one may have been missed. Only the nearest neighbours are listed, so longer bonds may be left out.", "The remaining notes are on the crystal's structure and ground state.", "The gap in r²SCAN is typically 20 to 30% too narrow, by our tests.", "With spin–orbit coupling a gap in r²SCAN is usually too narrow, so it needn't be nearer the real one than the gap without."], "caution": "Some of these results are doubtful; see the notes after them.", "structure": {"cell": {"a": 6.237, "b": 6.259, "c": 6.438, "alpha": 99.86, "beta": 98.75, "gamma": 99.48}, "sites": [["Lu", "2i", 0.3063, 0.1349, 0.6112], ["Lu", "2i", 0.3882, 0.6986, 0.8662], ["Hf", "1a", 0, 0, 0], ["Hf", "2i", 0.1509, 0.6039, 0.3291], ["O", "2i", 0.0284, 0.6771, 0.8864], ["O", "2i", 0.0822, 0.9185, 0.3075], ["O", "2i", 0.1721, 0.4267, 0.5736], ["O", "2i", 0.3157, 0.0699, 0.941], ["O", "2i", 0.4142, 0.5812, 0.1787], ["O", "2i", 0.4149, 0.8116, 0.5681]], "relaxed_in": "r²SCAN", "starting_structure": "a guess, made by putting other elements into another crystal's structure, and relaxing or resizing it with learned potentials"}, "values": {"stable_charges": null, "transition_levels": null, "formation_energy_with_fermi_level_at_valence_band_top_eV": null, "formation_energy_with_fermi_level_in_mid_gap_eV": null}, "ground_state": {"method": "r²SCAN", "program": "our DFT code", "energy_above_hull_meV_per_atom": 0, "magnetic_order": "none"}, "notes_on_the_results": {"notes": ["The defect's levels aren't settled, since r²SCAN puts Lu's 4f levels so high that they make much of the valence-band top, and would take a hole that belongs elsewhere.", "What follows is what came out all the same, and none of it is settled. As the Fermi level rises through the gap, the defect's charge goes from +1 to 0, then −2. (+1/0) lies 0.87 eV above the valence-band top and 5.32 eV below the conduction-band bottom. (0/−2) lies 1.92 eV above the valence-band top and 4.28 eV below the conduction-band bottom. It takes more than one electron at once (negative U), and there the charge −1 lies 0.79 eV higher.", "At a charge of −2, it has 2 Hf at 2.06 to 2.11 Å, 2 Lu at 2.24 to 2.31 Å and 3 O at 2.48 to 2.50 Å. At a charge of 0, it has 1 O at 1.54 Å, and one O atom has moved 0.9 Å away from it. At a charge of +1, with one unpaired electron and 53% of the atoms' spin on two O, it has 1 O at 1.48 Å.", "Formation energy, not settled: −0.21 eV with the Fermi level in mid-gap (1.28 eV at the valence-band top and −6.40 eV at the conduction-band bottom), under the conditions of growth that favour the defect most, with a chemical potential, counted from the element at 0 K, of −1.10 eV for O, in equilibrium with O₂ gas at 1000 K and 1 bar. Under the conditions that favour it least, it costs 4.65 eV more. Where the energy is below zero, the defect would form until it had moved the Fermi level.", "At a charge of +1 the defect can capture an electron from the conduction-band bottom, which frees 5.32 eV. Its luminescence isn't settled, since its levels aren't, so these numbers are only for information. The atoms then move, by 2.2 amu^½ Å in mass-weighted distance, and give 0.79 eV to phonons, so the emission peaks at 4.53 eV. Of that relaxation, 0.33 eV is the correction for the cell's size, mostly for the ions' polarisation beyond it. The motion and its forces are only those within the cell. By the forces that set off that motion, the phonons' mean energy is 54 meV, and so the Huang–Rhys factor is 15. That makes the band 0.49 eV wide at half its height in the cold, and 0.55 eV at 300 K. The two states' parabolas cross 6.5 eV up, which is the classical barrier to capture without light. Any error in HSE06's gap passes into these energies."], "on_the_method": {"known_error": "This sort of defect wasn't checked systematically, but donors' levels deeper than 0.1 eV were 0.4 eV from measured ones on average, and anion vacancies' 0.6 eV; formation energies were 0.5 eV off for Schottky and Frenkel pairs, nearly all in halides, and a like calculation of neutral oxygen vacancies was 0.8 eV off."}}, "run_times": {"this_property": ["Our DFT code, r²SCAN single point (19 atoms, 48 k-points): 23 s on 4 vCPUs (AMD EPYC).", "Our DFT code, HSE06 single point with band energies (19 atoms, 3×3×3 k-mesh, bands at 6 k-points): 2.7 min on 16 vCPUs (AMD EPYC).", "Our DFT code, r²SCAN single point with band energies (19 atoms, 100 k-points, bands at 4 k-points): 15 s on 16 vCPUs (AMD EPYC).", "Our DFT code, r²SCAN DFPT Γ-point phonons, permittivity and Born charges with their ground state (19 atoms, 48 k-points, further k-points of its own for the field's response): 81 s on 16 vCPUs (AMD EPYC).", "pydefect, finite-size charge corrections, 16 runs: 2 to 3 s each on 4 vCPUs (AMD EPYC), summing to 36 s.", "Its runs, timed or not, include those on the perfect crystal, and any on an element, but not those behind its hull of competing phases."]}}